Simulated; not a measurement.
{"formula": "Bi3RhO7", "space_group": "C222_1", "property": "surface energy and work function", "of": {"face": "(1 1 1)", "terminations": ["BiO, with O at 0.82 Å beneath it as cut", "O, with Bi at 0.49 Å and O at 0.77 Å beneath it as cut"]}, "method": {"name": "r²SCAN on a slab", "program": "dft"}, "notes": ["The cut isn't flat, but goes round some atoms.", "The cut breaks 17.4 Bi–O (2.23 to 2.53 Å) and 1.6 Rh–O (1.98 Å) bonds per nm², besides 6.3 Bi–O (2.96 Å) contacts, for the two new faces together.", "The slab's two sides differ, so its energy and stress are their means, and any pair of numbers is in the order of the terminations.", "The slab is bare and stoichiometric. A learned potential (PET-OMat) chose its cut and starting positions, from which r²SCAN relaxed it, with its middle held.", "The values leave out spin–orbit coupling."], "caution": "Some of these results are doubtful; see the notes after them.", "values": {"mean_surface_energy_J_per_m2": null, "work_function_eV": null}, "structure": {"cell": {"a": 7.725, "b": 10.521, "c": 7.452}, "sites": [["Bi", "4a", 0.0268, 0, 0], ["Bi", "8c", 0.233, 0.2676, 0.7556], ["Rh", "4a", 0.4998, 0, 0], ["O", "4b", 0, 0.14, 0.25], ["O", "4b", 0, 0.5638, 0.25], ["O", "4b", 0, 0.8578, 0.25], ["O", "8c", 0.1876, 0.3721, 0.0326], ["O", "8c", 0.1991, 0.3775, 0.4696]], "relaxed_in": "r²SCAN", "starting_structure": "a calculated one from the Alexandria database", "slab": {"atoms": 66, "thickness_A": 14.3, "surface_cell": {"a": 6.53, "b": 9.91, "gamma": 78.6}}}, "ground_state": {"method": "r²SCAN", "program": "dft", "energy_above_hull_meV_per_atom": 44, "magnetic_order": "none"}, "notes_on_the_results": {"notes": ["More than 3.5 Å below the face, neighbouring atoms move 0.5 Å against each other as the slab relaxes, so it may no longer be a piece of this crystal. So its figures are unreliable, and none is given as a value."], "on_the_method": {"known_error": "None applies, since it gives no value."}}, "run_times": {"this_property": ["The learned potential PET-OMat, first guess at the structure, which DFT may not use (22 atoms): 9 s on 4 vCPUs (AMD EPYC).", "The learned potential PET-OMat, screening and relaxations of candidate slabs, 4 runs: from 2.7 min (at most 200 atoms, 1 face) to 7.8 min (at most 112 atoms, 13 faces) on 16 vCPUs, summing to 18 min.", "r²SCAN relaxation in a fixed cell, 6 runs (cell with vacuum): from 33 s (44 atoms, 30 k-points, 7 steps) to 6.3 min (66 atoms, 24 k-points, 7 steps) on 16 vCPUs, summing to 20 min.", "r²SCAN single point, 9 runs: from 57 s (44 atoms, 72 k-points, cell with vacuum) to 7.3 min (66 atoms, 54 k-points, cell with vacuum) on 16 vCPUs, summing to 25 min.", "Together these used 17 vCPU-hours.", "These runs were for 6 cuts of its faces together."]}}